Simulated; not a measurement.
{"film": "amorphous In–Ga oxide (In:Ga = 3:1)", "defect": "one added O", "series": "Added O atoms in amorphous In–Ga oxide (In:Ga = 3:1), from site to site", "method": "Plane-wave PAW DFT in our DFT code, at the one k-point (¼, ¼, ¼) and at the film's own fixed lattice. r²SCAN found the structures, with the middle of a smooth cutoff at 330 eV in the searches and then at 540 eV. HSE06, DD-PBE0 and HISS are single points at those structures, at 510 eV. DD-PBE0 has 1/ε∞ = 0.255 of exact exchange, by the film's calculated ε∞, and HISS is a double range-separated hybrid. An even number of electrons was relaxed without spin, and then tested for a lower magnetic state in r²SCAN, but in the hybrids only at a peroxide's saddles with a narrow gap. \"HSE06, relaxed\" is no single point, but has each structure converged again in HSE06. At each charge DFT relaxed starting structures about the site. Where a first round of those gave a form of the wanted sort, with an even number of electrons, a learned potential proposed more. The lowest form of that sort was taken, which needn't be the lowest in the cell. Where hops were searched, it then settled, step by step, into any lower minimum that it reaches with its charge kept, either over less than 0.2 eV or, if that minimum is no hop away, by a way no higher than its lowest hop. The film wasn't annealed about it. At −2 the added O is an oxide ion like the rest, and is taken to be the one that is left over when all O are matched to the perfect film's sites by the least movement. At 0 two O are bonded, as a peroxide. The first starts lay within about 3.5 Å of the chosen O, and were followed wherever they relaxed to. The charge −1, which has one hole within 4.2 Å of the added O, was searched from their forms. A single hole counts as trapped if two atoms have at least 0.45 of its spin in r²SCAN, by Hirshfeld's moments. r²SCAN tends to spread a hole, and to distort the film too little about it. It may find none where a hybrid would, and the hybrids' single points may bind one too weakly. That, or a missed form, would make the correlation energy U too low. So a hole was also relaxed in HSE06 directly, with the metals pushed back from one O near the defect, and the spin set there. It began from r²SCAN's lowest minimum, or from the form with no hole, and r²SCAN's starts may include its result. In \"HSE06, relaxed\", levels and comparisons between sites take the lower of the two forms, unless that hole went over 4.2 Å away. Where it's over 0.1 eV the lower, those comparisons leave out the other methods' values that involve this charge, as a film's means always do. They leave out those values in every method where HSE06's hole didn't stay at the defect, and r²SCAN's lies over 0.2 eV above one that spread or went elsewhere. A formation energy has the Fermi level at the same method's conduction edge, counts O from ½O₂ at rest, and has Kumagai and Oba's correction for a charge's images. A level (q/q′) is the Fermi level at which those charges' lowest forms tie. Unless they say otherwise, levels are counted from the same method's conduction edge in the perfect cell, with its atoms at rest, so a positive one is in the band. The valence edge is that cell's highest filled level, and a level under it means that the holes would rather be in the band. Two charges' forms may lie at different places, and what is calculated from both then includes the energy of that move. The edges are from a 2×2×2 mesh through Γ. Electrons that spread over more than a quarter of the atoms are the band's, and give no value. Atoms' charges and spins, lengths and harmonic wavenumbers are r²SCAN's, the last with all but the defect's own atoms held. A free energy adds the ideal gases, those atoms' modes and an O₂'s spin states, less the chosen O's three modes for each O of the film that those atoms include or replace, and no other change in the film's vibrations or edges. To see whether the glass itself had relaxed, each of r²SCAN's forms was undone and relaxed, which can miss a gain. A form one hop away wasn't, and may include one. It's the end of a hop that was recorded, and others may end lower. In, Ga and Zn count as bonded to O, F or N within 2.65, 2.35 and 2.5 Å, and to Cl within 0.35 more. Two anions are bonded within 2.1 Å, or 2.3 with Cl. A metal's count of O leaves out an added O₂. Its bond to O is broken or made if it passes that length by 0.15 Å on both sides. Coordinates are in Å from the middle of the defect's anions, or from the O that has most of a lone hole, as are a form's distances to the chosen site and to other forms. The film's change leaves out any atom that is added or taken out, with its bonds.", "film's_making": "The film is modelled by 8 cubic, periodic and stoichiometric cells of 180 atoms, with no surface and no hydrogen of their own. A learned potential cooled each from a melt, at 10 K/ps from 1,900 to 700 K, at no pressure. r²SCAN relaxed the cells to zero pressure, though a cube keeps a shear stress of about 1 GPa, and aged them: it put a vacancy (neutral, and +2) or a proton at each O, or a hydride beside each metal atom, relaxed, undid that and relaxed again, and kept any form that was over 0.04 eV lower with no O–O or metal–metal bond. A wider search can still find lower ones. A sputtered or ALD film isn't made so, and its structure may differ.", "known_errors": "At 30 sites of ten such defects in three compositions, r²SCAN's search was repeated with up to twice the starts and other random shakes. Of their 55 forms, 51 kept their energy within 0.05 eV. The other four differed by 0.3 to 0.5 eV (20 to 35% of r²SCAN's mean gap), two each way, so a search can miss a lower form. In cells four times as large, relaxed again in r²SCAN at the lower cutoff and with no new search, 55 formation energies moved by 0.13 eV, and 39 levels by 0.12 (root mean squares; both about 9% of that gap). Those of charged added O, of two holes and of two trapped electrons moved by up to 0.5. At the same structures, 16 r²SCAN levels differed in VASP by 0.04 eV, and 47 formation energies by 0.08 (root mean squares; 3 and 6% of that gap). From each method's conduction edge, 27 two-electron levels of added O, and of N, F or Cl in an O's place, lay on average 0.60 eV higher in r²SCAN than in the RPA with G₀W₀'s edge, and 0.42 higher in HSE06 (20 and 14% of G₀W₀'s gap). DD-PBE0's and HISS's differed from the RPA's by 2 and 4% of it (root mean squares).", "lab_check": "No energy or level of this defect in an amorphous film was compared with a measurement, so those and their trends with composition are unchecked. We found no sound measured energy of a peroxide of In, Ga or Zn. In crystals, the enthalpies of making Li₂O₂, SrO₂ and BaO₂ from their metals' oxides and O₂ were compared with measured ones, at 298 K and with r²SCAN's harmonic modes. HSE06's were too high by 0.29 eV for each added O (a root mean square; 49% of their size), which misses our bar of 0.2 eV, DD-PBE0's by 49%, HISS's by 41% and r²SCAN's by 27%. HSE06's changes between metals were off by 17% of the measured changes, within our bar of 50%. HSE06's gap of amorphous InGaZnO₄ is 21% under measured ones, and DD-PBE0's and HISS's are 8 to 9% over.", "cell": {"atoms": "In54 Ga18 O108", "side_Å": 13.27, "film's_density_g/cm³": 6.51}, "site": "cell 1, site 102, an O that was chosen at random, apart from its cell's others", "cell's_gap_eV": {"r²SCAN": 1.26, "HSE06": 2.26, "DD-PBE0": 3.0, "HISS": 3.22, "HSE06, relaxed": 2.33}, "calculated_static_permittivity_in_the_correction": 15.0, "charges": [{"charge": "0", "starting_structures": "51", "it_is": "a peroxide ion", "bonds": ["O–O at 1.464 Å"], "its_anions": [{"atom": "O", "its_metals_(and_how_many_O_each_has)": "Ga at 2.07 Å (6 O), In at 2.25 Å (6 O), In at 2.61 Å (6 O)", "Bader_charge_e": -0.73}, {"atom": "O", "its_metals_(and_how_many_O_each_has)": "In at 2.05 Å (6 O), In at 2.19 Å (6 O)", "Bader_charge_e": -0.68}], "from_the_chosen_site_Å": 3.01, "film's_change": {"furthest_move": "O by 0.80 Å", "move_over_0.5_Å": "1 O and 1 In", "bonds_broken": "1 In–O", "bonds_made": "1 In–O"}, "atoms_within_3.5_Å_xyz": "O -0.49 -0.36 -0.41; O 0.49 0.36 0.41; In 1.88 0.48 -1.10; Ga -2.38 0.38 0.00; In 1.60 -0.60 2.04; In -1.46 -2.39 -0.50; O -1.87 1.63 1.56; O -2.02 1.82 -1.20; O 0.67 1.28 -2.61; O -2.43 -0.82 -1.60; O -2.62 -1.25 1.03; O 1.89 -2.34 0.79; In -1.13 0.22 -2.94; O 0.84 1.24 2.92; O 2.22 -1.44 -1.95", "its_own_atoms'_wavenumbers_cm⁻¹": [911, 513, 418, 378, 302, 244], "formation_energy_eV": {"r²SCAN": 0.91, "HSE06": 1.04, "DD-PBE0": 1.04, "HISS": 0.93, "HSE06, relaxed": 1.04}, "to_add_for_a_free_energy_eV": {"against": "0.2 bar of O₂"}}, {"charge": "−1", "starting_structures": "16, of which 8 trapped their charge on other atoms", "its_anions": [{"atom": "O", "its_metals_(and_how_many_O_each_has)": "In at 2.08 Å (7 O), In at 2.09 Å (6 O), In at 2.16 Å (5 O), In at 2.24 Å (6 O)", "Bader_charge_e": -1.28}], "atoms_with_at_least_0.1_of_the_hole's_spin": [{"atom": "O", "its_metals_(and_how_many_O_each_has)": "In at 2.08 Å (5 O), In at 2.20 Å (6 O)", "Bader_charge_e": -0.76, "spin": 0.81, "is_the_defect's_own_atom": false}], "from_the_chosen_site_Å": 4.79, "film's_change": {"furthest_move": "O by 1.04 Å", "move_over_0.5_Å": "8 O, 2 In and 1 Ga", "bonds_broken": "4 In–O", "bonds_made": "4 In–O and 1 Ga–O"}, "atoms_within_3.5_Å_xyz": "O 0.00 0.00 0.00; In -1.03 1.35 -1.20; In -1.16 -1.26 1.18; In 1.73 1.19 0.53; In 0.96 -1.43 -1.43; O 2.54 -0.61 -0.28; O -2.63 0.16 0.32; O 0.84 2.38 -0.99; O 0.17 -2.71 0.11; O 0.20 0.09 -2.81; O 0.68 1.84 2.21; O -1.62 0.19 2.71; O 1.99 -1.00 2.47; Ga -2.54 1.43 1.71; O -2.36 0.10 -2.42; O -1.95 2.83 0.61", "formation_energy_eV": {"r²SCAN": 0.66, "HSE06": 0.72, "DD-PBE0": 0.37, "HISS": -0.08, "HSE06, relaxed": 0.69}, "of_which_the_images'_correction_in_r²SCAN_eV": 0.07, "the_hole_as_it_relaxed_in_HSE06_directly,_with_that_method's_lengths_and_spins": {"its_anions": [{"atom": "O", "its_metals_(and_how_many_O_each_has)": "In at 2.08 Å (7 O), In at 2.09 Å (6 O), In at 2.15 Å (5 O), In at 2.24 Å (6 O)"}], "atoms_with_at_least_0.1_of_the_hole's_spin": [{"atom": "O", "its_metals_(and_how_many_O_each_has)": "In at 2.08 Å (5 O), In at 2.21 Å (6 O)", "spin": 0.87, "is_the_defect's_own_atom": false}], "from_the_chosen_site_Å": 4.8, "from_the_other_charges'_forms_Å": {"0": 2.2, "−2": 0.2}, "film's_change": {"furthest_move": "O by 0.99 Å", "move_over_0.5_Å": "8 O and 2 In", "bonds_broken": "5 In–O", "bonds_made": "4 In–O and 1 Ga–O"}, "formation_energy_eV": {"HSE06, relaxed": 0.69}}}, {"charge": "−2", "starting_structures": "39", "it_is": "an oxide ion", "its_anions": [{"atom": "O", "its_metals_(and_how_many_O_each_has)": "In at 2.06 Å (6 O), In at 2.06 Å (6 O), In at 2.25 Å (6 O), In at 2.34 Å (6 O)", "Bader_charge_e": -1.3}], "from_the_chosen_site_Å": 4.74, "film's_change": {"furthest_move": "O by 1.60 Å", "move_over_0.5_Å": "25 O, 8 In and 3 Ga", "bonds_broken": "11 In–O and 1 Ga–O", "bonds_made": "15 In–O and 2 Ga–O"}, "atoms_within_3.5_Å_xyz": "O 0.00 0.00 0.00; In -0.91 -1.37 1.24; In -0.72 1.42 -1.31; In 1.79 1.14 0.76; In 1.15 -1.39 -1.48; O 2.63 -0.56 -0.27; O 1.10 2.35 -0.90; O 0.51 -2.70 0.12; O 0.38 0.15 -2.84; O -2.95 -0.40 0.70; O -1.46 0.07 2.75; O -2.15 0.12 -2.32; O -1.84 2.52 0.58; O 2.03 -0.68 2.37; Ga -2.51 1.14 1.69; O 0.86 2.19 2.31", "its_own_atoms'_wavenumbers_cm⁻¹": [638, 430, 313], "formation_energy_eV": {"r²SCAN": -0.13, "HSE06": -0.11, "DD-PBE0": -0.77, "HISS": -1.07, "HSE06, relaxed": -0.15}, "of_which_the_images'_correction_in_r²SCAN_eV": 0.25, "to_add_for_a_free_energy_eV": {"against": "0.2 bar of O₂"}}], "between_the_charges'_forms_in_r²SCAN_Å": {"0 and −1": 2.2, "0 and −2": 2.2, "−1 and −2": 0.2}, "levels_from_the_conduction_edge_eV": {"(0/−2)": {"r²SCAN": -0.52, "HSE06": -0.58, "DD-PBE0": -0.9, "HISS": -1.0, "HSE06, relaxed": -0.6}, "(0/−1)": {"r²SCAN": -0.25, "HSE06": -0.33, "DD-PBE0": -0.67, "HISS": -1.02, "HSE06, relaxed": -0.36}, "(−1/−2)": {"r²SCAN": -0.8, "HSE06": -0.82, "DD-PBE0": -1.14, "HISS": -0.99, "HSE06, relaxed": -0.83}}, "those_levels_over_the_valence_edge_eV": {"(0/−2)": {"r²SCAN": 0.74, "HSE06": 1.69, "DD-PBE0": 2.1, "HISS": 2.22, "HSE06, relaxed": 1.74}, "(0/−1)": {"r²SCAN": 1.01, "HSE06": 1.93, "DD-PBE0": 2.33, "HISS": 2.21, "HSE06, relaxed": 1.98}, "(−1/−2)": {"r²SCAN": 0.46, "HSE06": 1.44, "DD-PBE0": 1.87, "HISS": 2.24, "HSE06, relaxed": 1.5}}, "correlation_energy_U,_the_second_electron's_level_less_the_first's_eV": {"r²SCAN": -0.55, "HSE06": -0.5, "DD-PBE0": -0.46, "HISS": 0.03, "HSE06, relaxed": -0.48}, "stablest_of_these_charges_at_the_conduction_edge,_before_any_hop": {"r²SCAN": "−2", "HSE06": "−2", "DD-PBE0": "−2", "HISS": "−2", "HSE06, relaxed": "−2"}, "those_methods_agree_on_it": true, "notes": ["At charge −2, this is the form into which it settled while its hops were searched, 0.30 eV under the first search's lowest in r²SCAN.", "At charge −2, the film doesn't go back once the defect is undone, but in r²SCAN stays 0.06 eV over where it began.", "At charge −1, r²SCAN's search also reached a form that is 0.33 eV lower, but isn't counted, as it traps its charge on other atoms."], "note_on_the_runs": "A run of rough relaxations has up to four, with the time of all and the steps of the longest.", "run_times": ["rough r²SCAN relaxations of a search, in our DFT code, 49 runs (180 to 181 atoms): 257 to 2,765 s each on 4 vCPUs (AMD EPYC, Intel Xeon).", "relaxations with a learned potential, and not DFT, 2 runs (181 atoms): 8 to 9 s each on one shared H100.", "r²SCAN relaxation and single point, in our DFT code, 6 runs (180 to 181 atoms): 244 to 664 s each on 8 vCPUs (AMD EPYC, Intel Xeon).", "single points in HSE06, DD-PBE0, HISS, with the search for lower states, in our DFT code, 5 runs (181 atoms): 42 to 133 s each on one H100.", "HSE06 relaxation and single point, in our DFT code, 7 runs (181 atoms): 28 to 105 s each on one H100.", "r²SCAN force constants by finite differences, in our DFT code, 4 runs (180 to 181 atoms): 294 to 1,058 s each on 8 vCPUs (AMD EPYC, Intel Xeon).", "the molecule O₂ in each method, in our DFT code (2 atoms): 43 s on one H200.", "rough r²SCAN relaxations of a search, in our DFT code (180 atoms): 10 s on one H200.", "r²SCAN relaxation and single point, in our DFT code (180 atoms): 19 s on one H200.", "single points in HSE06, DD-PBE0, HISS, with the search for lower states, in our DFT code (180 atoms): 48 s on one H200.", "HSE06 relaxation and single point, in our DFT code (180 atoms): 31 s on one H200.", "single points in r²SCAN, HSE06, DD-PBE0, HISS, with the search for lower states, in our DFT code (180 atoms): 139 s on one H200.", "single points in HSE06, with the search for lower states, in our DFT code (180 atoms): 42 s on one H200."]}